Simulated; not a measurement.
{"formula": "CeFe4P12", "space_group": "Im-3", "property": "the paramagnet's gap, local moments and mass enhancement, from its d electrons' repulsion", "method": {"name": "DFT+DMFT, starting from the crystal as relaxed in r²SCAN", "program": "w2dynamics 1.1.5; Quantum ESPRESSO 7.5; TRIQS 4.0.2", "settings": {"double_counting": "fixed", "bands": "pbesol", "kelvin": 600, "anion_u": true}, "run_in": "PBEsol+DMFT at 600 K with a fixed double counting and no 4f levels on tetravalent Ce", "by_quantity": ["band gap, Sommerfeld coefficient: PBEsol+DMFT at 600 K with a fixed double counting and no 4f levels on tetravalent Ce, paramagnetic"], "in_general": "Dynamical mean-field theory solves open d shells' density–density repulsion by quantum Monte Carlo, without magnetic order, spin–orbit coupling or correlations between atoms. It starts from DFT, with a fixed U lowering anions' p levels. U is from linear response (±0.5 eV), and J 70% of the atom's. Gaps are mostly within 1 eV of measurement (Fe₂O₃'s is nearly doubled), γ within about threefold. Some Mott insulators stay metallic. This calculation starts from PBEsol's bands. In our tests its gaps on r²SCAN's and PBEsol's bands differed by up to about 0.8 eV, either way. On r²SCAN's its γ was lower in 9 of 10 metals, typically by 15%, and so further below measurement in 8. On r²SCAN's bands over a third of the high-spin oxides of Mn, Fe and Co didn't settle, and so got no values. On PBEsol's, the fluoride MnF₂'s gap is 2 to 4 eV too narrow. Quantum ESPRESSO gives the bands and U. TRIQS gives the orbitals and lattice sums, and w2dynamics the Monte Carlo, which TRIQS repeats. Our own scripts run the loop, fit the self-energy, and derive gaps, masses and γ.", "caveats": ["Peaks that lie over 1 eV away are rough, and may merge.", "A broad band may give none, though it holds many states. A lasting moment is the square root of the spin's correlation over an imaginary time of ħ/2kT.", "Hund's coupling, the double counting and the use of a U on anions were chosen here to suit measured gaps, masses and heat capacities, perhaps including this crystal's."]}, "caution": "Some of these results are doubtful; see the notes after them.", "structure": {"cell": {"a": 7.761}, "sites": [["Ce", "2a", 0, 0, 0], ["Fe", "8c", 0.25, 0.25, 0.25], ["P", "24g", 0, 0.151, 0.3513]], "relaxed_in": "r²SCAN", "starting_structure": "a calculated one from the Materials Project"}, "values": {"paramagnet's_state_by_DMFT_(insulator_semimetal_bad_metal_damped_metal_or_Fermi_liquid)": "Fermi liquid", "paramagnet's_gap_by_DMFT_in_eV": 0, "magnetic_ions'_share_of_the_states_at_the_poorer_edge_of_the_gap_by_DMFT_taken_as_0_if_there_is_no_gap_or_a_wide_band_sets_it_in_%": 0, "mass_enhancement_by_DMFT": 1.1, "electronic_heat_capacity_coefficient_γ_by_DMFT_per_formula_unit_in_mJ/(mol_K²)": 1.9, "paramagnet's_largest_lasting_local_moment_along_one_axis_by_DMFT_in_μB": 0.0, "largest_instantaneous_local_moment_along_one_axis_by_DMFT_in_μB": 1.56}, "notes_on_the_results": {"notes": ["DFT+DMFT of the paramagnet at 600 K, by w2dynamics and TRIQS on Quantum ESPRESSO's PBEsol bands without spin. The p levels are lowered by a fixed U, from linear response in other compounds: 2 eV on P. The d shells have U from linear response and J at 70% of the free atom's: 7.2 and 0.82 eV for Fe. Ce is taken as tetravalent, as its moment in the ground state suggests, and Hf's pseudopotential, which has no 4f levels, stands in for it. Hf is a smaller ion, whose empty d bands may lie too low. The double counting is fixed at the bands' own d counts, which holds the shells near those, in place of the density's feedback.", "The paramagnet has no gap. Within a few kT of the Fermi level it has 0.10 states per eV per atom, against 0.09 in the bands. Its quasiparticles are 1.09 times as heavy as band electrons. Without that mass, but shifted by the self-energy and interpolated onto a finer mesh, their bands would have 0.04 states per eV per atom over about 0.1 eV at the Fermi level, or 0.7 per formula unit. With the mass, that gives a γ of 1.9 mJ/(mol K²) per formula unit, or 0.1 per atom, to which phonons would add. Those shifted bands' states are 30% Fe d, and the mass is the mean over them of each orbital's own, which is 1 − Im Σ/ω at the first Matsubara frequency, with 1 for the rest. With neither the mass nor the shift, the same sum gives 0.7 states per eV per formula unit, and a γ of 1.6. The quasiparticles are long-lived, with no lasting moment of over 1.0 μB, so it is a Fermi liquid. Their scattering rate, as a half-width, is under 0.05 kT.", "These results leave out Ce's 4f electrons, and any moment of theirs. In an insulator their empty level may lie within the gap, and in a metal they raise the real mass and γ if the valence is intermediate. If mixing with those levels is what opens the ground state's gap, a metal here is false.", "Fe's d shell holds 7.21 electrons with its share of the bonds (7.19 in the bands), and that number fluctuates by ±0.86. Electrons in each orbital, lowest level first, with its mass enhancement: t₂g 1.69 (1.28) × 2; t₂g 1.44 (1.34); eg 1.19 (1.24) × 2.", "Fe's moment is 1.56 μB at any instant, as a root mean square along one axis, and 0.04 μB of that lasts rather than being screened. Independent electrons with these occupations would have 1.37 μB at any instant. Its d states peak at about −1.0 and +1.0 eV from the Fermi level. Peaks that lie over 1 eV away are rough, and may merge. A broad band may give none, though it holds many states. A lasting moment is the square root of the spin's correlation over an imaginary time of ħ/2kT. In a Fermi liquid it shrinks on cooling, and under about 0.15 μB it can't be told from zero."], "on_the_method": {"caveats": ["Ce is taken as tetravalent, as its moment in the ground state suggests, and Hf's pseudopotential, which has no 4f levels, stands in for it. Hf is a smaller ion, whose empty d bands may lie too low."]}}, "run_times": {"this_calculation": ["Quantum ESPRESSO, DFPT@PBEsol linear-response Hubbard U with its ground state (17 atoms, 1 perturbed atom, coarse k- and q-meshes): 64 s on 16 vCPUs (Intel Xeon)."]}}